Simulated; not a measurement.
{"formula": "Pd12Pt5Au", "space_group": "C2/m", "property": "magnetic ground state among collinear orders", "method": {"name": "r²SCAN", "program": "dft", "known_error": "On metals with no moment on V to Ni or in an f shell in our tests, it told rightly whether a magnet has a net moment or is an antiferromagnet in 4 of 7, gave moments to 7 of 18 that have no magnetic order, and made weak magnets' moments several times too large. Its competing phases and elements may have used any of our builds. Put on one zero, their energies agreed within 0.13 meV per atom in nine of ten, but about one magnetic run in fifty ended in another state."}, "notes": ["The moments are spins alone, and a site's is that within a sphere whose radius is about 0.4 of its atom's shortest bond.", "A label such as Pd1 counts that element's sites, in the structure's order.", "The values with spin–orbit coupling rest on a further run, with no atom moved and the spins started along c. All the others leave it out.", "The magnetic orders were compared without spin–orbit coupling, which is strong on Pt, and can change which is lowest."], "caution": "Some of these results are doubtful; see the notes after them.", "values": {"magnetic_order": "ferromagnetic", "kind_of_order_is_decided_in_this_method": true, "net_moment_μB_per_formula_unit": 6.91, "magnetisation_T": 0.29, "site_moments_μB": {"Pd1": 0.36, "Pd2": 0.39, "Pd3": 0.42, "Pd4": 0.38, "Pt1": 0.49, "Pt2": 0.49, "Pt3": 0.48, "Au": 0.06}, "spin_polarisation_at_fermi_level_percent": -48, "with_spin_orbit": {"sizes_of_spin_moments_μB": {"Pd": 0.1, "Pt": 0.13}, "net_spin_moment_μB_per_formula_unit": 1.82}, "without_it_on_the_same_k_points": {"sizes_of_spin_moments_μB": {"Pd": 0.37, "Pt": 0.46}, "net_spin_moment_μB_per_formula_unit": 6.47}, "list_of_orders": [{"order": "parallel spins", "energy_meV_per_magnetic_atom": 0}, {"order": "no moments", "energy_meV_per_magnetic_atom": 5.3}]}, "structure": {"cell": {"a": 14.413, "b": 8.322, "c": 4.821, "beta": 109.16}, "sites": [["Pd", "4g", 0, 0.3322, 0], ["Pd", "4h", 0, 0.1642, 0.5], ["Pd", "8j", 0.1663, 0.1665, 0.3338], ["Pd", "8j", 0.1676, 0.3333, 0.8325], ["Pt", "2a", 0, 0, 0], ["Pt", "4i", 0.1658, 0, 0.8351], ["Pt", "4i", 0.3313, 0, 0.6713], ["Au", "2d", 0, 0.5, 0.5]], "relaxed_in": "r²SCAN", "starting_structure": "a calculated one from the Alexandria database"}, "ground_state": {"method": "r²SCAN", "program": "dft", "energy_above_hull_meV_per_atom": 16}, "notes_on_the_results": {"notes": ["By their coarse meshes of k-points, the list's energies can be several meV off.", "The polarisation is averaged over about 0.1 eV, and is negative since it favours the minority spin.", "DFT often gives a metal weak moments that the real one lacks, so this one's may not be real.", "This is the lowest state found from 13 collinear starts. The list's distances and energies, per Pd or Pt atom, are from rougher runs with fewer k-points, on the structure relaxed from parallel spins. With the two compared states relaxed and with the full k-points, the best other state lies 5.6 meV per Pd or Pt atom higher.", "Spin–orbit coupling takes the ground state's density of states at the Fermi level from 1.32 to 1.63 per eV per atom. So large a change may come from a sharp peak, and is then unreliable."]}}